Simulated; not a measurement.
{"guest": "O", "face": "CoSi₂(111)", "about": "O in place of Co, from the face inwards. That bears on whether it gathers at the face of a growing film of CoSi2, or is buried in it. The face was cut from the crystal with a = 5.35 Å, with Si outermost. ", "method": "Plane-wave PAW DFT in VASP 6.6.1, with its usual datasets at 450 eV. rev-vdW-DF2 made the structures, from the proposals of the learned potential PET-MAD. RPBE, BEEF-vdW and r²SCAN+rVV10 are single points on those, with all lengths scaled to each one's own lattice. The face is an ideal one, in a small cell with no other defect, and energies are electronic unless they say otherwise. The slab is Co16Si32, 10.7 Å thick with its lowest 12 atoms held, in a cell of 0.50 nm² by 24.3 Å. Its k-mesh is 3×3 for structures and 5×5 for energies, which are extrapolated from a Gaussian smearing of 0.2 eV, and have a dipole correction. The slab's runs have no spin, and each state was tested for a magnet from one start in rev-vdW-DF2. Against rev-vdW-DF2's, lengths are +0.7% in RPBE, +0.2% in BEEF-vdW, -0.7% in r²SCAN+rVV10. The guest is counted from H2O less H2, in the gas, and the atom that it replaces from ferromagnetic solid Co, which needn't be in equilibrium with this compound.", "search": "One Co atom was replaced in each of 2 of its planes. At each site, PET-MAD relaxed 32 starts up to 1.5 Å off the site, and DFT the lowest one or two that stayed within 2.4 Å of it and left the other atoms on theirs. Any structure in which whole planes of the film had slid was set aside, even if lower, since these values are for the unfaulted film. The guest may be lower between the atoms, on top of the face, or where a neighbour has filled the site, none of which is sought here, and nor is any barrier.", "known_errors": ["Our check against measurements, mostly quoted ones, had only lone atoms in pure metals, with no halogen and only two on a lattice site. It added the interstitials' zero-point energies. For the deepest H's energy against the enthalpy of solution in the bulk, in 14 cases (H), rev-vdW-DF2 was off by a mean 0.11 eV (24% of their mean size), and by 21% in the changes between them, which met our mark. The first figure is 42% in RPBE, 52% in BEEF-vdW and 23% in r²SCAN+rVV10. For the face's state against the deepest, beside the enthalpy of segregation, in 15 cases (C, S, Si and H), rev-vdW-DF2 was off by a mean 0.29 eV (23% of their mean size), and by 56% in the changes between them, which missed our mark. The first figure is 25% in RPBE, 25% in BEEF-vdW and 30% in r²SCAN+rVV10. Those on a lattice site were off by 0.70 eV (50%) and 0.75 eV (79%), against measurements that we had marked beforehand as weak.", "In random samples, the differences between a case's states and tops moved by a mean 0.01 eV (1% of their mean size) and at most 0.10 eV, in 174 cases, with two more k-points each way in rev-vdW-DF2. Lone atoms' formation energies then moved by a mean 0.01 eV (1% of their mean size) and at most 0.14 eV, in 171 cases. The Bader charges' grid wasn't tested.", "Our DFT code, a second code with its own datasets, differed on the energies between states and tops by a mean 0.02 eV (1% of their mean size) and at most 0.14 eV, in 122 cases, and in r²SCAN+rVV10 by a mean 0.02 eV (1% of their mean size) and at most 0.15 eV, in 122 cases. It didn't repeat the formation energies.", "On lattice sites, a larger slab moved those differences in rev-vdW-DF2 by a mean 0.11 eV (13% of their mean size) and at most 0.53 eV, in 18 cases, and the formation energies by a mean 0.09 eV (5% of their mean size) and at most 0.59 eV, in 20 cases.", "Between the atoms, a larger slab moved those differences in rev-vdW-DF2 by a mean 0.08 eV (4% of their mean size) and at most 0.37 eV, in 9 cases, and the formation energies by a mean 0.05 eV (4% of their mean size) and at most 0.20 eV, in 9 cases.", "With three times the starts, on the same potential, 1 of 119 states and 1 of 15 tops were new or over 0.05 eV lower."], "sites": [{"site_under_the_outermost_atoms_Å": 0.7, "the_guest_lies": "beside or over the vacancy, rather than in it", "formation_energy_eV": {"rev-vdW-DF2": 1.2, "RPBE": 1.55, "BEEF-vdW": 1.22, "r²SCAN+rVV10": 1.18, "range": "0.37 eV, 29% of their mean size", "signs": "agree"}, "energy_over_that_at_3.8_Å_eV": {"rev-vdW-DF2": -0.75, "RPBE": -0.85, "BEEF-vdW": -0.91, "r²SCAN+rVV10": -0.77, "range": "0.16 eV, 20% of their mean size", "signs": "agree"}, "in_rev-vdW-DF2": {"move_off_the_site_Å": 1.7, "height_over_the_clean_face's_outermost_atoms_Å": 0.88, "nearest_neighbours_Å": {"Si": [1.71, 1.72]}, "bader_charge_e": -1.56, "largest_move_of_a_film_atom_Å": 0.6, "it_and_its_neighbours_Å": "O 0.00 0.00 0.88; Si -0.35 1.50 0.13; Si 0.99 -1.11 0.00"}}, {"site_under_the_outermost_atoms_Å": 3.8, "the_guest_lies": "beside or over the vacancy, rather than in it", "formation_energy_eV": {"rev-vdW-DF2": 1.95, "RPBE": 2.4, "BEEF-vdW": 2.13, "r²SCAN+rVV10": 1.95, "range": "0.45 eV, 21% of their mean size", "signs": "agree"}, "in_rev-vdW-DF2": {"move_off_the_site_Å": 1.13, "height_over_the_clean_face's_outermost_atoms_Å": -3.59, "nearest_neighbours_Å": {"Si": [1.71, 1.73]}, "bader_charge_e": -1.61, "largest_move_of_a_film_atom_Å": 0.37, "it_and_its_neighbours_Å": "O 0.00 0.00 -3.59; Si -0.47 1.48 -2.89; Si 1.42 0.28 -4.54"}}], "run_times": ["rev-vdW-DF2 single points on a crystal at several volumes in VASP, 2 runs (2 to 3 atoms): 390 to 432 s each on 16 vCPUs (AMD EPYC).", "RPBE single points on a crystal at several volumes in VASP, 2 runs (2 to 3 atoms): 37 to 76 s each on 16 vCPUs (AMD EPYC).", "BEEF-vdW single points on a crystal at several volumes in VASP, 2 runs (2 to 3 atoms): 399 to 445 s each on 16 vCPUs (AMD EPYC).", "r²SCAN+rVV10 single points on a crystal at several volumes in VASP, 2 runs (2 to 3 atoms): 148 to 214 s each on 16 vCPUs (AMD EPYC).", "a search with the learned potential PET-MAD, 3 runs (48 atoms): 49 to 101 s each on 16 vCPUs (AMD EPYC).", "rev-vdW-DF2 relaxation of a slab in VASP, with the learned potential PET-MAD choosing the steps, 5 runs (48 atoms): 300 to 382 s each on 16 vCPUs (AMD EPYC).", "rev-vdW-DF2 single point on a slab in VASP, with Bader's charges by critic2, 4 runs (48 atoms): 337 to 739 s each on 16 vCPUs (AMD EPYC, Intel Xeon).", "RPBE, BEEF-vdW and r²SCAN+rVV10 single points on a slab in VASP, 3 runs (48 atoms): 910 to 1,651 s each on 16 vCPUs (AMD EPYC).", "rev-vdW-DF2 test for spin in VASP, 3 runs (48 atoms): 543 to 830 s each on 16 vCPUs (AMD EPYC, Intel Xeon).", "rev-vdW-DF2 relaxation of a molecule, and its single points in four functionals, in VASP, 2 runs (2 to 3 atoms): 132 to 209 s each on 16 vCPUs (AMD EPYC)."]}